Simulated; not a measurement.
{"formula": "CsIO3", "space_group": "Pmn2_1", "property": "electric field gradients and quadrupole couplings", "method": {"name": "r²SCAN", "program": "dft", "known_error": "In our tests on 74 crystals, 83 quadrupole couplings of various elements lay typically 10% from the measured ones, and within 25% four times in five, though small ones can be far off."}, "notes": ["The gradients are for atoms at rest. Vzz is the tensor's principal value of largest size. A coupling is the size of eQVzz/h, for the isotope's tabulated quadrupole moment Q (Stone, IAEA, INDC(NDS)-0833, 2021). A site's number counts its element's sites in the structure's order.", "Spin–orbit coupling is left out, which can move the gradients at and beside I. In our tests it moved some heavy elements' by next to nothing, and Bi's in Bi₂Se₃ by over half.", "The remaining notes are on the crystal's structure and ground state.", "The gap in r²SCAN is typically 20 to 30% too narrow, by our tests."], "structure": {"cell": {"a": 6.644, "b": 4.676, "c": 6.636}, "sites": [["Cs", "2a", 0, 0.0041, 0], ["I", "2a", 0, 0.522, 0.4829], ["O", "2a", 0, 0.9066, 0.5185], ["O", "4b", 0.2095, 0.4865, 0.3095]], "relaxed_in": "r²SCAN", "starting_structure": "a calculated one from the Materials Project"}, "values": {"sites": {"Cs": {"Vzz_1e21_V_per_m2": 2.79, "asymmetry": 0.53, "isotope": "133Cs", "quadrupole_coupling_size_MHz": 0.232, "highest_NQR_line_MHz": 0.048}, "I": {"Vzz_1e21_V_per_m2": -52.4, "asymmetry": 0.0, "Vzz_axis": "at 62° to its shortest bond (to O)", "isotope": "127I", "quadrupole_coupling_size_MHz": 871, "highest_NQR_line_MHz": 261}, "O1": {"Vzz_1e21_V_per_m2": 14.3, "asymmetry": 0.08, "isotope": "17O", "quadrupole_coupling_size_MHz": 8.85, "highest_NQR_line_MHz": 2.65}, "O2": {"Vzz_1e21_V_per_m2": 14.3, "asymmetry": 0.08, "isotope": "17O", "quadrupole_coupling_size_MHz": 8.86, "highest_NQR_line_MHz": 2.65}}}, "ground_state": {"method": "r²SCAN", "program": "dft", "energy_above_hull_meV_per_atom": 0, "magnetic_order": "none"}, "notes_on_the_results": {"notes": ["Among the atoms of I, Vzz lies along 2 different directions.", "By Löwdin's projections, I's p orbital along the axis of Vzz holds 1.18 electrons, and the two across it 0.84 each on average. These counts move charge from anions to cations, so they compare only between sites with like neighbours, and to about 0.03 electron. In our tests such counts followed large changes of a gradient, but not always those of about 10%."]}, "run_times": {"this_property": ["r²SCAN single point with electric field gradients (10 atoms, 200 k-points): 19 s on 4 vCPUs (AMD EPYC).", "r²SCAN single point (10 atoms, 200 k-points): 25 s on 4 vCPUs (AMD EPYC).", "Together these used 2.9 vCPU-minutes."]}}